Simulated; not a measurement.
{"formula": "Am2OI3", "space_group": "C2/m", "property": "Bader charges", "method": {"name": "r²SCAN+rVV10, with Bader's analysis of the density", "program": "our DFT code", "known_error": "In our tests on over 100 crystals, our DFT code's and VASP's mean charges of an element differed by 0.01 e in the median, and by about 0.3 e at most, in perchlorates, where our DFT code's match a calculation with all the electrons."}, "notes": ["Sites are numbered by element in the order of the structure's list, and are given only where an element's atoms differ by 0.05 e or more.", "A Bader charge is not an oxidation state: in a salt it's usually smaller, and in an alloy it also counts how the atoms share the space.", "Our own script averages the atoms' charges, and gives any maximum of the density on a bond between two like atoms of a non-metal or metalloid to those atoms.", "Electrons between the atoms, as in an electride, count as an atom's unless the density has a maximum there.", "The values leave out spin–orbit coupling.", "The remaining notes are on the crystal's structure and ground state.", "Nearly all the compounds of Am from which the hull is built are copies of like elements' compounds, so a missing competing phase is likelier than usual.", "A partly filled 5f shell has several states in r²SCAN, and a calculation can end in one that is up to 0.1 eV per atom above the lowest, with another gap and another ranking of the magnetic orders. In our tests, r²SCAN's volumes for metals with moments on americium ran from 4 to 15% too large. In our tests against measurement, r²SCAN bound trivalent americium too weakly, by about 0.8 eV for each Am atom, and tetravalent by 0.4. So it can make americium divalent where it really isn't.", "The ground state's moments on americium are the spins alone, without the orbital moments that spin–orbit coupling brings. In trivalent americium, the usual kind, the orbital moment cancels the spin, so americium may really have no moment.", "DFT can miss strong correlation in the 5f bands of americium, so the real states at the Fermi level may be quite different.", "Without a U, r²SCAN+rVV10 can turn an insulating oxide or halide with moments into a metal.", "r²SCAN+rVV10 can give a metal moments that are too large, or that the real one lacks, and can choose the wrong order."], "caution": "The crystal's structure or ground state is in some doubt; see the notes after the results.", "values": {"mean_charges_e": {"Am": 1.63, "O": -1.36, "I": -0.63}, "charges_of_unlike_sites_e": {"Am1": 1.6, "Am2": 1.66}, "mean_basin_volumes_Å3": {"Am": 22.3, "O": 15.3, "I": 44.1}}, "structure": {"cell": {"a": 18.337, "b": 4.15, "c": 11.73, "beta": 120.27}, "sites": [["Am", "4i", 0.0775, 0, 0.4534], ["Am", "4i", 0.3719, 0, 0.2204], ["O", "4i", 0.0679, 0, 0.6453], ["I", "4i", 0.1611, 0, 0.0113], ["I", "4i", 0.275, 0, 0.3806], ["I", "4i", 0.4506, 0, 0.7707]], "relaxed_in": "r²SCAN+rVV10", "starting_structure": "a guess, made by putting other elements into a known structure and scaling its cell"}, "ground_state": {"method": "r²SCAN+rVV10", "program": "our DFT code", "energy_above_hull_meV_per_atom": 86, "magnetic_order": "ferromagnetic", "kind_of_order_is_decided_in_this_method": false}, "notes_on_the_results": {"notes": ["The remaining notes are on the crystal's structure and ground state.", "The magnetic order is undecided, since the lowest states are too close to rank with confidence."]}, "run_times": {"this_property": ["Our DFT code, r²SCAN+rVV10 single point with Bader charges (12 atoms, 288 k-points, spin-polarised): 5.0 min on 16 vCPUs (Intel Xeon)."]}}